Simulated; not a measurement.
{"formula": "Tl2ZnBr3Cl", "space_group": "P2_1/m", "property": "relaxed structure and formation energy", "method": {"name": "r²SCAN+rVV10", "program": "our DFT code"}, "notes": ["A learned potential took the relaxation's first steps, and DFT finished it. No distortion of lower symmetry was looked for, except any that an order of spins or orbitals brings, so the crystal may be unstable against one.", "The values with spin–orbit coupling rest on a further run, with no atom moved. All the others leave it out. In our tests on six compounds, our DFT code and VASP differed by 0.01 eV per atom on average in the coupling's effect on the formation energy.", "The hull is built from a list of measured and predicted phases of these elements, in the same method. Most of those were relaxed by a learned potential and then loosely by DFT, which in a few left the potential's cell as it was.", "Without spin–orbit coupling, which lowers free atoms of Tl, Pb, Bi and Po, the cohesive energy is too high.", "A label such as Tl1 counts that element's sites, in the structure's order.", "The formation energy is relative to hcp Tl, hcp Zn, solid Br₂ and Cl₂ molecules.", "Our list of phases has no other structure of this formula, so none was compared.", "Without spin–orbit coupling, the gap in r²SCAN+rVV10 of a halide of Tl or Pb is typically about 10% too narrow.", "With spin–orbit coupling a gap in r²SCAN+rVV10 is usually too narrow, so it needn't be nearer the real one than the gap without."], "values": {"formation_energy_eV_per_atom": -1.073, "energy_above_hull_meV_per_atom": 9, "cohesive_energy_eV_per_atom": 2.81, "band_gap_eV": 3.63, "gap_is_direct": false, "least_direct_gap_eV": 3.76, "density_g_per_cm3": 5.75, "volume_Å3_per_atom": 30.91, "magnetic_order": "none", "formation_energy_with_spin_orbit_eV_per_atom": -1.02, "band_gap_with_spin_orbit_eV": 3.27, "least_direct_gap_with_spin_orbit_eV": 3.33, "dimensions_of_bonding": 3, "is_polar": false, "nearest_neighbours_Å": {"Zn–Cl": 2.26, "Zn–Br": 2.38, "Tl–Br": 3.22, "Tl–Cl": 3.25}, "neighbours": {"Tl1": "5 Br (1 at 3.22, 2 at 3.34 and 2 at 3.46 Å) and 1 Cl at 3.25 Å [distorted TlBr₅Cl trigonal prism; 1 more Cl at 3.70 Å]", "Tl2": "1 Cl at 3.31 Å and 5 Br (1 at 3.32, 2 at 3.38 and 2 at 3.39 Å) [2 more Br at 3.73 Å]", "Zn": "1 Cl at 2.26 Å and 3 Br (1 at 2.38 and 2 at 2.40 Å) [ZnClBr₃ tetrahedron, angles 103 to 113°]", "Br1": "1 Zn at 2.38 Å and 2 Tl at 3.22 and 3.32 Å", "Br2": "1 Zn at 2.40 Å and 4 Tl at 3.34 to 3.46 Å", "Cl": "1 Zn at 2.26 Å and 2 Tl at 3.25 and 3.31 Å"}, "shortest_distances_of_other_pairs_Å": {"Tl–Zn": 3.63}, "lowest_mixture_of_other_formulas": [{"formula": "Tl3ZnBr5", "space_group": "I4/mcm", "share_of_atoms": 0.771, "formation_energy_eV_per_atom": -0.993, "structure_is_from": "Alexandria"}, {"formula": "ZnCl2", "space_group": "P4_2/nmc", "share_of_atoms": 0.129, "formation_energy_eV_per_atom": -1.424, "structure_is_from": "the Materials Project"}, {"formula": "Tl2ZnCl4", "space_group": "P2_1/m", "share_of_atoms": 0.1, "formation_energy_eV_per_atom": -1.335, "structure_is_by_analogy": true}], "energy_above_that_mixture_meV_per_atom": 9}, "structure": {"cell": {"a": 6.816, "b": 7.292, "c": 9.29, "beta": 110.4}, "sites": [["Tl", "2e", 0.1965, 0.25, 0.034], ["Tl", "2e", 0.3024, 0.25, 0.5951], ["Zn", "2e", 0.7997, 0.25, 0.2126], ["Br", "2e", 0.5742, 0.25, 0.3595], ["Br", "4f", -0.0337, 0.4924, 0.7151], ["Cl", "2e", 0.6251, 0.25, 0.9559]], "relaxed_in": "r²SCAN+rVV10", "before_relaxation": {"source": "a calculated one, made by putting other elements into a structure from the Materials Project or the Crystallography Open Database and relaxing it with the learned potential PET-OMat", "space_group": "P2_1/m", "cell": {"a": 7.395, "b": 7.729, "c": 9.225, "beta": 109.74}, "sites": [["Tl", "2e", 0.2137, 0.25, 0.05], ["Tl", "2e", 0.2717, 0.25, 0.5794], ["Zn", "2e", 0.7718, 0.25, 0.2023], ["Br", "2e", 0.5805, 0.25, 0.371], ["Br", "4f", 0.0071, 0.5026, 0.7336], ["Cl", "2e", 0.5867, 0.25, 0.9488]]}}, "notes_on_the_results": {"notes": ["Through its 5 Br and 1 Cl, Tl1 shares faces with 2 Tl, edges with 2 Tl and 2 Zn, and corners with 4 Tl (Tl–Br–Tl 157 to 175°) and 2 Zn. Through its 5 Br and 1 Cl, Tl2 shares faces with 2 Tl, edges with 2 Tl and 1 Zn, and corners with 4 Tl (Tl–Br–Tl 157 to 175°) and 4 Zn. Through its 3 Br and 1 Cl, Zn shares edges with 3 Tl, and corners with 6 Tl.", "No moments survive from a start with parallel spins.", "The band gap is indirect, from a point near k = (0.38, 0, 0.18) to a point near k = (0.49, 0.33, 0). The least direct gap lies at a point near k = (0.48, 0.28, 0.04). Here k is in the reciprocal axes of the conventional cell."], "on_the_method": {"known_error": "On compounds with a large volume per atom in our tests, it missed measured formation enthalpies by 0.06 eV per atom and volumes by 1.7% on average. Its competing phases and elements may have used any of our builds. Put on one zero, their energies agreed within 0.13 meV per atom in nine of ten, but about one magnetic run in fifty ended in another state."}}, "run_times": {"relaxation_and_ground_state": ["The learned potential PET-MAD, first guess at the structure, which DFT may not use (14 atoms): 17 s on 4 vCPUs (AMD EPYC).", "Our DFT code, r²SCAN+rVV10 single point, 2 runs (14 atoms): 13 s (16 k-points) and 36 s (24 k-points, spin-polarised) on 4 vCPUs (Intel Xeon).", "Our DFT code, r²SCAN+rVV10 relaxation, 3 runs (14 atoms): from 8 s (24 k-points, 2 steps) to 28 s (24 k-points, 8 steps) on 16 vCPUs (Intel Xeon), summing to 46 s.", "Our DFT code, r²SCAN+rVV10 single point with band energies, 3 runs (14 atoms, 24 k-points): from 8 s (bands at 77 k-points) to 15 s (bands at 56 k-points) on 16 vCPUs, summing to 33 s.", "Our DFT code, r²SCAN+rVV10+SOC single point with band energies, 2 runs (14 atoms, 16 k-points): 9 s (bands at 16 k-points) and 32 s (with a search for the band edges over many further k-points) on 16 vCPUs.", "Together these used 36 vCPU-minutes."]}}